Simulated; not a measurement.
{"series": "Core levels after adsorption of the carboxylic acids, RCOOH, on fluorinated monoclinic HfO₂(-111), with 18.3 F per nm²", "what_changes": "the group R", "about": "These values are gathered from the members' own records, and the series may have further members that aren't given here. A pair of members is compared in the methods that have both. The methods disagree on it if two put it in opposite orders, each by more than any stated margin, and it's otherwise too close to tell if one is within that margin. Signs are counted likewise. A percentage is null where the mean size is within the margin. Agreement between methods doesn't show that they're right.", "quantities": [{"quantity": "O 1s binding energy from the clean face's vacuum level, in eV", "methods_and_checks": ["Plane-wave PAW DFT in VASP 6.6.1, as the difference of total energies with and without a core hole, corrected on a surface for the hole's periodic images. Each functional takes the same structure, which r²SCAN+rVV10 in our DFT code relaxed, mostly from a learned potential's proposal. Each element's binding energies are tied to one measured line, so the functionals' agreement on their size shows little, and it's their changes between members that test them. The runs have a frozen core, and on our test molecules r²SCAN's 2p shifts of Al, Si, P and S were on average 6 to 7% larger than all-electron PySCF's, by up to 0.6 eV, and some metals' were off by as large a share or more. A small shift whose initial- and final-state parts nearly cancel can be off by a larger one. A member with unlike atoms of an element gives the sort that its note names. Unless the quantity names an element, that atom can be of another element from one member to the next, as the one that binds comes first. Outside metals each face has its own zero, its vacuum level, so a change of binding energy between faces includes that of their potentials, and spectra wouldn't show it as it stands. Members can differ in their site and coverage, and their own records have the known errors."], "members": [{"member": "HCOOH", "note": "1s of O in HCOOH, bonded to C, and to Hf of the surface; its sort is unchecked against measurements", "r²SCAN": 539.73, "HSE06": 539.76, "PBEsol": 539.69}, {"member": "AcOH", "note": "1s of O in AcOH, bonded to C, and to Hf of the surface; its sort is unchecked against measurements", "r²SCAN": 539.36, "HSE06": 539.4, "PBEsol": 539.32}, {"member": "EtCOOH", "note": "1s of O in EtCOOH, bonded to C, and to Hf of the surface; its sort is unchecked against measurements", "r²SCAN": 539.21, "HSE06": 539.25, "PBEsol": 539.17}, {"member": "CF3COOH", "note": "1s of O in CF3COOH, bonded to C, and to Hf of the surface; its sort is unchecked against measurements", "r²SCAN": 539.89, "HSE06": 539.94, "PBEsol": 539.81}], "agreement": {"margin": 0.1, "all methods": {"on_each_member's_sign": {"agree": 4, "disagree": 0}, "on_each_pair's_order": {"agree": 6, "disagree": 0}}, "HSE06 against r²SCAN": {"on_each_member's_sign": {"agree": 4, "disagree": 0}, "on_each_pair's_order": {"agree": 6, "disagree": 0}, "mean_difference": 0.04, "mean_absolute_difference_as_percent_of_the_mean_size": 0.0, "mean_absolute_difference_in_changes_between_members_as_percent_of_their_mean_size": 2.5}, "PBEsol against r²SCAN": {"on_each_member's_sign": {"agree": 4, "disagree": 0}, "on_each_pair's_order": {"agree": 6, "disagree": 0}, "mean_difference": -0.05, "mean_absolute_difference_as_percent_of_the_mean_size": 0.0, "mean_absolute_difference_in_changes_between_members_as_percent_of_their_mean_size": 5.0}}}, {"quantity": "shift of the named atom's line from the free molecule's, in eV", "methods_and_checks": ["Plane-wave PAW DFT in VASP 6.6.1, as the difference of total energies with and without a core hole, corrected on a surface for the hole's periodic images. Each functional takes the same structure, which r²SCAN+rVV10 in our DFT code relaxed, mostly from a learned potential's proposal. Each element's binding energies are tied to one measured line, so the functionals' agreement on their size shows little, and it's their changes between members that test them. The runs have a frozen core, and on our test molecules r²SCAN's 2p shifts of Al, Si, P and S were on average 6 to 7% larger than all-electron PySCF's, by up to 0.6 eV, and some metals' were off by as large a share or more. A small shift whose initial- and final-state parts nearly cancel can be off by a larger one. A member with unlike atoms of an element gives the sort that its note names. Unless the quantity names an element, that atom can be of another element from one member to the next, as the one that binds comes first. Outside metals each face has its own zero, its vacuum level, so a change of binding energy between faces includes that of their potentials, and spectra wouldn't show it as it stands. Members can differ in their site and coverage, and their own records have the known errors."], "members": [{"member": "HCOOH", "note": "1s of O in HCOOH, bonded to C, and to Hf of the surface; counted from free HCOOH's O bonded to C; its sort is unchecked against measurements", "r²SCAN": 0.85, "HSE06": 0.88, "PBEsol": 0.73}, {"member": "AcOH", "note": "1s of O in AcOH, bonded to C, and to Hf of the surface; counted from free AcOH's O bonded to C; its sort is unchecked against measurements", "r²SCAN": 1.18, "HSE06": 1.21, "PBEsol": 1.06}, {"member": "EtCOOH", "note": "1s of O in EtCOOH, bonded to C, and to Hf of the surface; counted from free EtCOOH's O bonded to C; its sort is unchecked against measurements", "r²SCAN": 1.16, "HSE06": 1.19, "PBEsol": 1.04}, {"member": "CF3COOH", "note": "1s of O in CF3COOH, bonded to C, and to Hf of the surface; counted from free CF3COOH's O bonded to C; its sort is unchecked against measurements", "r²SCAN": 0.43, "HSE06": 0.45, "PBEsol": 0.33}], "agreement": {"margin": 0.1, "all methods": {"on_each_member's_sign": {"agree": 4, "disagree": 0}, "on_each_pair's_order": {"agree": 5, "disagree": 0, "too_close_to_tell": 1}}, "HSE06 against r²SCAN": {"on_each_member's_sign": {"agree": 4, "disagree": 0}, "on_each_pair's_order": {"agree": 5, "disagree": 0, "too_close_to_tell": 1}, "mean_difference": 0.0275, "mean_absolute_difference_as_percent_of_the_mean_size": 3.0, "mean_absolute_difference_in_changes_between_members_as_percent_of_their_mean_size": 1.2}, "PBEsol against r²SCAN": {"on_each_member's_sign": {"agree": 4, "disagree": 0}, "on_each_pair's_order": {"agree": 5, "disagree": 0, "too_close_to_tell": 1}, "mean_difference": -0.115, "mean_absolute_difference_as_percent_of_the_mean_size": 12.7, "mean_absolute_difference_in_changes_between_members_as_percent_of_their_mean_size": 2.3}}}, {"quantity": "C 1s binding energy from the clean face's vacuum level, in eV", "methods_and_checks": ["Plane-wave PAW DFT in VASP 6.6.1, as the difference of total energies with and without a core hole, corrected on a surface for the hole's periodic images. Each functional takes the same structure, which r²SCAN+rVV10 in our DFT code relaxed, mostly from a learned potential's proposal. Each element's binding energies are tied to one measured line, so the functionals' agreement on their size shows little, and it's their changes between members that test them. The runs have a frozen core, and on our test molecules r²SCAN's 2p shifts of Al, Si, P and S were on average 6 to 7% larger than all-electron PySCF's, by up to 0.6 eV, and some metals' were off by as large a share or more. A small shift whose initial- and final-state parts nearly cancel can be off by a larger one. A member with unlike atoms of an element gives the sort that its note names. Unless the quantity names an element, that atom can be of another element from one member to the next, as the one that binds comes first. Outside metals each face has its own zero, its vacuum level, so a change of binding energy between faces includes that of their potentials, and spectra wouldn't show it as it stands. Members can differ in their site and coverage, and their own records have the known errors."], "members": [{"member": "HCOOH", "note": "1s of C in HCOOH, bonded to H and 2 O; its own record has a doubt; its sort is unchecked against measurements. Its energy was slow to settle, probably as electrons drifted into a level that the hole pulls down, so every functional's value may include some or all of that transfer.", "HSE06": 296.82, "PBEsol": 296.22}, {"member": "AcOH", "note": "1s of C in AcOH, bonded to 2 O and C; its own record has a doubt; its sort is unchecked against measurements. Its energy was slow to settle, probably as electrons drifted into a level that the hole pulls down, so every functional's value may include some or all of that transfer.", "HSE06": 296.69, "PBEsol": 296.12}, {"member": "EtCOOH", "note": "1s of C in EtCOOH, bonded to 2 O and C; its own record has a doubt; its sort is unchecked against measurements. Its energy was slow to settle, probably as electrons drifted into a level that the hole pulls down, so every functional's value may include some or all of that transfer.", "HSE06": 296.36, "PBEsol": 295.79}, {"member": "CF3COOH", "note": "1s of C in CF3COOH, bonded to 2 O and C; its own record has a doubt; its sort is unchecked against measurements. Its energy was slow to settle, probably as electrons drifted into a level that the hole pulls down, so every functional's value may include some or all of that transfer.", "HSE06": 297.08, "PBEsol": 296.43}]}, {"quantity": "shift from the substrate's own line, of a surface atom that the species has changed, in eV", "methods_and_checks": ["Plane-wave PAW DFT in VASP 6.6.1, as the difference of total energies with and without a core hole, corrected on a surface for the hole's periodic images. Each functional takes the same structure, which r²SCAN+rVV10 in our DFT code relaxed, mostly from a learned potential's proposal. Each element's binding energies are tied to one measured line, so the functionals' agreement on their size shows little, and it's their changes between members that test them. The runs have a frozen core, and on our test molecules r²SCAN's 2p shifts of Al, Si, P and S were on average 6 to 7% larger than all-electron PySCF's, by up to 0.6 eV, and some metals' were off by as large a share or more. A small shift whose initial- and final-state parts nearly cancel can be off by a larger one. A member with unlike atoms of an element gives the sort that its note names. Unless the quantity names an element, that atom can be of another element from one member to the next, as the one that binds comes first. Outside metals each face has its own zero, its vacuum level, so a change of binding energy between faces includes that of their potentials, and spectra wouldn't show it as it stands. Members can differ in their site and coverage, and their own records have the known errors."], "members": [{"member": "HCOOH", "note": "4f7/2 of surface Hf bonded to 3 O and 4 F, and to O of the species; its sort is unchecked against measurements", "r²SCAN": 1.07, "HSE06": 1.11, "PBEsol": 1.02}, {"member": "AcOH", "note": "4f7/2 of surface Hf bonded to 3 O and 4 F, and to O of the species; its sort is unchecked against measurements", "r²SCAN": 1.05, "HSE06": 1.09, "PBEsol": 0.99}, {"member": "EtCOOH", "note": "4f7/2 of surface Hf bonded to 3 O and 4 F, and to O of the species; its sort is unchecked against measurements", "r²SCAN": 1.07, "HSE06": 1.12, "PBEsol": 1.01}, {"member": "CF3COOH", "note": "4f7/2 of surface Hf bonded to 3 O and 4 F, and to O of the species; its sort is unchecked against measurements", "r²SCAN": 1.08, "HSE06": 1.13, "PBEsol": 1.02}], "agreement": {"margin": 0.1, "all methods": {"on_each_member's_sign": {"agree": 4, "disagree": 0}, "on_each_pair's_order": {"agree": 0, "disagree": 0, "too_close_to_tell": 6}}, "HSE06 against r²SCAN": {"on_each_member's_sign": {"agree": 4, "disagree": 0}, "on_each_pair's_order": {"agree": 0, "disagree": 0, "too_close_to_tell": 6}, "mean_difference": 0.045, "mean_absolute_difference_as_percent_of_the_mean_size": 4.2, "mean_absolute_difference_in_changes_between_members_as_percent_of_their_mean_size": null}, "PBEsol against r²SCAN": {"on_each_member's_sign": {"agree": 4, "disagree": 0}, "on_each_pair's_order": {"agree": 0, "disagree": 0, "too_close_to_tell": 6}, "mean_difference": -0.0575, "mean_absolute_difference_as_percent_of_the_mean_size": 5.4, "mean_absolute_difference_in_changes_between_members_as_percent_of_their_mean_size": null}}}]}